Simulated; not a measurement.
{"formula": "Ba6PtTi5O18", "space_group": "P3m1", "property": "relaxed structure and formation energy", "method": {"name": "r²SCAN", "program": "dft", "known_error": "On oxides and halides in our tests, it missed measured formation enthalpies by 0.07 eV per atom and volumes by 1% on average. Its competing phases and elements may have used any of our builds. Put on one zero, their energies agreed within 0.13 meV per atom in nine of ten, but about one magnetic run in fifty ended in another state."}, "notes": ["A learned potential took the relaxation's first steps, and DFT finished it. No distortion of lower symmetry was looked for, except any that an order of spins or orbitals brings, so the crystal may be unstable against one.", "The values with spin–orbit coupling rest on a further run, with no atom moved. All the others leave it out.", "The hull is built from a list of measured and predicted phases of these elements, in the same method. Most of those were relaxed by a learned potential and then loosely by DFT, which in a few left the potential's cell as it was.", "In our tests the cohesive energies of 22 transition metals missed by 0.4 eV per atom on average, and a compound carries its elements' errors in proportion.", "A label such as Ba1 counts that element's sites, in the structure's order.", "The formation energy is relative to bcc Ba, fcc Pt, ω-Ti (lower in r²SCAN than its usual form) and O₂ molecules.", "Our list of phases has no other structure of this formula, so none was compared.", "The relaxed crystal is itself among the listed phases, one from the Materials Project.", "In our tests on compounds of Rh, Ir, Pd, Pt or Au with oxygen or a halogen, the gap in r²SCAN was typically 30 to 50% narrower than HSE06's, which may itself be too wide.", "With spin–orbit coupling a gap in r²SCAN is usually too narrow, so it needn't be nearer the real one than the gap without."], "structure": {"cell": {"a": 5.732, "c": 14.091}, "sites": [["Ba", "1a", 0, 0, 0], ["Ba", "1a", 0, 0, 0.3074], ["Ba", "1b", "1/3", "2/3", 0.1535], ["Ba", "1b", "1/3", "2/3", 0.6533], ["Ba", "1c", "2/3", "1/3", 0.4965], ["Ba", "1c", "2/3", "1/3", 0.8077], ["Pt", "1a", 0, 0, 0.7487], ["Ti", "1a", 0, 0, 0.5526], ["Ti", "1b", "1/3", "2/3", 0.3987], ["Ti", "1b", "1/3", "2/3", 0.9012], ["Ti", "1c", "2/3", "1/3", 0.0541], ["Ti", "1c", "2/3", "1/3", 0.2448], ["O", "3d", 0.1664, 0.8336, 0.4882], ["O", "3d", 0.1707, 0.8293, 0.8313], ["O", "3d", 0.4973, 0.5027, 0.3281], ["O", "3d", 0.5, 0.5, 0.9908], ["O", "3d", 0.8161, 0.1839, 0.1596], ["O", "3d", 0.8487, 0.1513, 0.6566]], "relaxed_in": "r²SCAN", "before_relaxation": {"source": "a calculated one from the Materials Project", "space_group": "P3m1", "cell": {"a": 5.791, "c": 14.247}, "sites": [["Ba", "1a", 0, 0, 0], ["Ba", "1a", 0, 0, 0.3076], ["Ba", "1b", "1/3", "2/3", 0.1536], ["Ba", "1b", "1/3", "2/3", 0.6536], ["Ba", "1c", "2/3", "1/3", 0.4967], ["Ba", "1c", "2/3", "1/3", 0.8092], ["Pt", "1a", 0, 0, 0.7484], ["Ti", "1a", 0, 0, 0.5515], ["Ti", "1b", "1/3", "2/3", 0.3978], ["Ti", "1b", "1/3", "2/3", 0.9007], ["Ti", "1c", "2/3", "1/3", 0.0541], ["Ti", "1c", "2/3", "1/3", 0.2441], ["O", "3d", 0.1659, 0.8341, 0.4879], ["O", "3d", 0.1711, 0.8289, 0.8316], ["O", "3d", 0.4971, 0.5029, 0.3282], ["O", "3d", 0.5005, 0.4995, 0.991], ["O", "3d", 0.8159, 0.1841, 0.16], ["O", "3d", 0.8488, 0.1512, 0.6563]]}}, "values": {"formation_energy_eV_per_atom": -3.136, "energy_above_hull_meV_per_atom": 0, "cohesive_energy_eV_per_atom": 6.22, "band_gap_eV": 2.33, "gap_is_direct": false, "least_direct_gap_eV": 2.45, "density_g_per_cm3": 6.41, "volume_Å3_per_atom": 13.36, "magnetic_order": "none", "formation_energy_with_spin_orbit_eV_per_atom": -3.139, "band_gap_with_spin_orbit_eV": 2.16, "least_direct_gap_with_spin_orbit_eV": 2.29, "dimensions_of_bonding": 3, "is_polar": true, "nearest_neighbours_Å": {"Ti–O": 1.88, "Pt–O": 1.99, "Ba–O": 2.77}, "neighbours": {"Ba1, Ba2, Ba3, Ba4 and Ba5": "12 O at 2.77 to 3.04 Å", "Ba6": "12 O (3 at 2.79, 6 at 2.89 and 3 at 3.06 Å) [BaO₁₂ cuboctahedron]", "Pt": "6 O (3 at 1.99 and 3 at 2.06 Å) [PtO₆ octahedron, angles 82 to 93°]", "Ti1, Ti2, Ti3, Ti4 and Ti5": "6 O at 1.88 to 2.10 Å [TiO₆ octahedron, uneven bonds, angles 75 to 99°]", "O1, O3 and O4": "2 Ti at 1.88 to 2.08 Å (171 to 177° apart) and 4 Ba at 2.83 to 3.06 Å", "O2 and O6": "1 Ti at 1.89 to 2.10 Å, 1 Pt at 1.99 to 2.06 Å (Ti–O–Pt 85 to 177°) and 4 Ba at 2.79 to 2.98 Å", "O5": "2 Ti at 1.91 and 2.10 Å (84° apart) and 4 Ba (1 at 2.77, 2 at 2.87 and 1 at 2.90 Å)"}, "shortest_distances_of_other_pairs_Å": {"Ti–Ti": 2.69, "Pt–Ti": 2.76, "Ba–Ti": 3.4, "Ba–Pt": 3.41, "Ba–Ba": 3.95}, "lowest_mixture_of_other_formulas": [{"formula": "Ba4PtTi3O12", "space_group": "P3m1", "share_of_atoms": 0.667, "formation_energy_eV_per_atom": -2.994, "structure_is_from": "the Materials Project"}, {"formula": "BaTiO3", "space_group": "R3m", "share_of_atoms": 0.333, "formation_energy_eV_per_atom": -3.408, "structure_is_from": "the Materials Project"}], "energy_above_that_mixture_meV_per_atom": -5}, "notes_on_the_results": {"notes": ["Through its 12 O, each Ba shares faces with 6 to 7 Ba, 0 to 3 Pt and 4 to 8 Ti, and corners with 9 to 12 Ba, 0 to 3 Pt and 0 to 3 Ti. Through its 6 O, Pt shares faces with 7 Ba and 1 Ti, and corners with 3 Ba and 3 Ti. Through its 6 O, each Ti shares faces with 7 to 8 Ba, 0 to 1 Pt and 0 to 1 Ti, and corners with 0 to 3 Ba, 0 to 3 Pt and 3 to 6 Ti (Ti–O–Ti 171 to 177°).", "No moments survive from a start with parallel spins.", "The band gap is indirect, from L to A. The least direct gap lies at L."]}, "run_times": {"relaxation_and_ground_state": ["The learned potential PET-MAD, first guess at the structure, which DFT may not use (30 atoms): 12 s on 4 vCPUs (Intel Xeon).", "r²SCAN single point, 2 runs (30 atoms, 36 k-points): 22 s and 49 s (spin-polarised) on 4 vCPUs (AMD EPYC).", "r²SCAN single point (30 atoms, 144 k-points): 23 s on 16 vCPUs (AMD EPYC).", "r²SCAN relaxation (30 atoms, 36 k-points, 6 steps): 19 s on 16 vCPUs (AMD EPYC).", "r²SCAN single point with band energies, 2 runs (30 atoms, 36 k-points): 19 s (bands at 32 k-points) and 25 s (bands at 34 k-points) on 16 vCPUs (AMD EPYC).", "r²SCAN+SOC single point with band energies, 2 runs (30 atoms, 36 k-points): 34 s (bands at 8 k-points) and 60 s (with a search for the band edges over many further k-points) on 16 vCPUs (AMD EPYC).", "Together these used 54 vCPU-minutes."]}}